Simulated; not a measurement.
{"formula": "Y3Mg3IrPtCu", "space_group": "P-6", "property": "Mössbauer parameters", "of": {"nucleus": "193Ir"}, "method": {"name": "r²SCAN", "program": "dft", "known_error": "These runs use's own PAW data, which differ from the ground state's."}, "notes": ["Spin–orbit coupling is left out, which can move the gradients at and beside Ir and Pt. In our tests it moved some heavy elements' by next to nothing, and Bi's in Bi₂Se₃ by over half."], "values": {"sites": {"Ir": {"isomer_shift_mm_per_s": 2.18, "quadrupole_splitting_mm_per_s": 3.22, "Vzz_1e21_V_per_m2": 20.9, "asymmetry": 0, "Vzz_axis": "along c"}}}, "structure": {"cell": {"a": 7.417, "c": 3.949}, "sites": [["Y", "3j", 0.0786, 0.3246, 0], ["Mg", "3k", 0.4223, 0.3339, 0.5], ["Ir", "1b", 0, 0, 0.5], ["Pt", "1d", "1/3", "2/3", 0.5], ["Cu", "1e", "2/3", "1/3", 0]], "relaxed_in": "r²SCAN", "starting_structure": "a calculated one from the Open Quantum Materials Database"}, "ground_state": {"method": "r²SCAN", "program": "dft", "energy_above_hull_meV_per_atom": 0, "magnetic_order": "none"}, "notes_on_the_results": {"notes": ["The parameters are for atoms at rest. Velocities are for the γ ray of 73 keV. The splitting has the sign of eQVzz, for the ground level's tabulated quadrupole moment Q of +751 mb (Stone, IAEA, INDC(NDS)-0833, 2021).", "By Löwdin's projections in the DFT code, Ir's d orbitals hold 8.35 electrons, and dxy + dx²−y² − (dxz + dyz)/2 − dz² is +0.04, with z along the axis of Vzz. These counts move charge from anions to cations, so they compare only between sites with like neighbours, and to about 0.03 electron. A positive imbalance makes Vzz more positive, but uneven p orbitals, which aren't counted, often outweigh it.", "The isomer shift is against Ir metal, from the density at the nucleus by a straight line that is fitted to the measured shifts of 7 sites. So few sites make the known error itself unsure, and five of them are complex ions, which we calculated in salts of our own choice."]}, "run_times": {"this_property": ["r²SCAN single point with electric field gradients (9 atoms, 2,541 k-points): 3.1 min on 4 vCPUs (Intel Xeon).", "r²SCAN single point with electric field gradients on a coarser k-mesh as a check (9 atoms, 1,200 k-points): 60 s on 4 vCPUs (Intel Xeon).", "r²SCAN single point (9 atoms, 588 k-points): 37 s on 4 vCPUs (AMD EPYC).", "Together these used 19 vCPU-minutes."]}}